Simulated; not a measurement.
{"formula": "TeO2", "space_group": "P4_12_12", "property": "the electronic and static permittivities, Born charges and optical vibrations at Γ", "method": {"name": "the dielectric response, starting from the crystal as relaxed in PBEsol", "program": "our DFT code", "run_in": "PBEsol", "as_run": ["Our DFT code calculated the response to a field and the vibrations at Γ by perturbation theory in PBEsol, for the relaxed crystal."], "by_quantity": ["birefringence: PBEsol, of the electrons alone, at long wavelengths; in size", "refractive index: PBEsol, of the electrons alone, at long wavelengths"], "in_general": "Perturbation theory gives the electronic permittivity and, except in most magnets, the Born charges. Where it can't take the ground state's functional, another stands in. Harmonic vibrations give the ions' part. Against measurements, r²SCAN's electronic permittivity was typically 5% off (HSE06's 2%), at worst 31% high or 66% low, and the top frequency 3%. Across 120 crystals, r²SCAN's static permittivity was typically 4% off below 20, and 21% above. Our DFT code gives the electrons' response and force constants. A repeat uses VASP. Our own scripts take slopes where runs give only forces or Berry phases, impose symmetry and sum rules, find the modes, and apply Gonze and Lee's formulas."}, "notes": ["Our DFT code calculated the response to a field and the vibrations at Γ by perturbation theory in PBEsol, for the relaxed crystal."], "structure": {"cell": {"a": 4.835, "c": 7.471}, "sites": [["Te", "4a", 0.0204, 0.0204, 0], ["O", "8b", 0.1415, 0.2504, 0.1929]], "relaxed_in": "PBEsol", "starting_structure": "a measured one from the Crystallography Open Database"}, "values": {"electronic_permittivity": 6.03, "static_permittivity": 26.3, "refractive_index": 2.455, "birefringence": 0.168, "lowest_optical_vibration_at_Γ_in_cm⁻¹": 63, "highest_vibration_at_Γ_without_the_longitudinal_shift_in_cm⁻¹": 723, "highest_vibration_at_Γ_with_the_longitudinal_shift_in_cm⁻¹": 752}, "notes_on_the_results": {"notes": ["Electronic permittivity ε∞, with the ions held: 5.75 in the plane of a and b and 6.58 along c, with a mean of 6.03. Well below the gap and above the vibrations, the mean gives a refractive index of 2.455, and the birefringence is 0.168, with the higher index for a field along c.", "Born charges in e, as means over directions: Te +5.16 (principal values +3.27, +5.28 and +6.92), O −2.58 (principal values −4.63, −2.00 and −1.11).", "Static permittivity, with the ions free and the cell held: 25.4 in the plane of a and b and 27.9 along c, with a mean of 26.3. Of the 20.2 that the ions add to the mean, 5.89 comes from the vibration at 171 cm⁻¹ (kinetic energy 57% Te and 43% O), 3.63 from that at 90 cm⁻¹ (79% Te and 21% O) and 3.27 from that at 279 cm⁻¹ (82% O and 18% Te). The polar vibrations' mean frequency, weighted by what each adds and taken over inverse squares, is 157 cm⁻¹.", "Optical vibrations at Γ, without the longitudinal shift, run from 63 to 723 cm⁻¹, and number 33. The lowest one's kinetic energy is 52% Te and 48% O, and the highest one's 95% O. With the field that a long polar wave brings, the highest frequency in any direction is 752 cm⁻¹."]}, "run_times": {"this_calculation": ["Our DFT code, PBEsol DFPT Γ-point phonons, permittivity and Born charges with their ground state (12 atoms, 96 k-points, 384-point k-mesh for the field's response in a reduced basis): 45 s on 16 vCPUs (AMD EPYC)."]}}